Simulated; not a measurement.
{"formula": "Ca4TiN4", "space_group": "P-1", "property": "point defect", "of": {"defect": "Ca on Ti's site"}, "method": {"name": "r²SCAN supercell at one k-point, searched from several starting structures in PBEsol, relaxed in VASP, given its energies by single points in our DFT code, corrected for its size, and set against HSE06's band edges", "program": "VASP 6.6.1 for the supercells' structures, with our DFT code for their energies, our DFT code for the band edges and the permittivity, and pydefect 0.10.1 for the correction", "known_error": "This sort of defect wasn't checked systematically, but donors' levels deeper than 0.1 eV were 0.4 eV from measured ones on average, and anion vacancies' 0.6 eV, and localised holes were up to 0.8 eV too deep; formation energies were 0.5 eV off for Schottky and Frenkel pairs, nearly all in halides, and a like calculation of neutral oxygen vacancies was 0.8 eV off. All those tests but the oxygen vacancies' had VASP's energies for the supercells, and not our DFT code's. The cells weren't relaxed again in our DFT code, which would usually change the energies only slightly. A capture's relaxation and emission peak are more sensitive to that."}, "notes": ["Charges from +4 to −2 were calculated, in a supercell of 54 atoms whose images lie 9.8 Å apart. There, at one mean-value k-point, away from Γ, VASP relaxed 23 defect structures with PBEsol, and then, with r²SCAN, the best at each charge that the defect held. A relaxation stops, often at its first step in the second functional, once it is predicted to gain under 4 meV more in the first or 8 meV in the second, and that gain is counted. One that runs out of steps may have up to 50 meV left. The size correction (after Kumagai and Oba) uses a static permittivity of 14.0 to 18.1 by axis.", "The remaining notes are on the crystal's structure and ground state.", "The gap in r²SCAN is typically 20 to 30% too narrow, by our tests."], "values": {"host_band_gap_eV": 2.48, "stable_charges": null, "transition_levels": [{"charges": "+3/+2", "above_valence_band_eV": null, "below_conduction_band_eV": null}, {"charges": "+2/-1", "above_valence_band_eV": null, "below_conduction_band_eV": null}, {"charges": "-1/-2", "above_valence_band_eV": null, "below_conduction_band_eV": null}], "formation_energy_with_fermi_level_at_valence_band_top_eV": {"+4": null, "+3": null, "+2": null, "+1": null, "0": null, "-1": 3.83, "-2": 4.85}, "formation_energy_with_fermi_level_in_mid_gap_eV": null, "growth_for_these_energies": {"favours_the_defect": "most", "chemical_potentials_from_elements_at_0_K_eV": {"Ca": -0.9, "Ti": -4.47}, "in_equilibrium_with": ["N₂ gas at 1000 K and 1 bar", "solid Ca₃N₂ from the Materials Project"]}, "opposite_growth": {"chemical_potentials_from_elements_at_0_K_eV": {"Ca": 0.0, "Ti": -1.11}, "in_equilibrium_with": ["elemental Ca", "solid TiN from the Materials Project"], "adds_to_formation_energy_eV": 2.46}, "unpaired_electrons": {"+3": null, "+2": null, "-1": 1, "-2": 0}, "capture_of_a_carrier": {"charge_before": -1, "captures": "electron", "zero_phonon_line_eV": 1.47, "relaxation_energy_eV": 0.41, "mean_phonon_energy_meV": 49, "huang_rhys_factor": 8.3, "classical_barrier_to_nonradiative_capture_eV": 0.69, "emission_peak_if_radiative_eV": 1.06, "emission_width_at_300_K_eV": 0.39}}, "structure": {"cell": {"a": 5.972, "b": 6.009, "c": 8.957, "alpha": 71.69, "beta": 79.55, "gamma": 67.97}, "sites": [["Ca", "2i", 0.2287, 0.4204, 0.3231], ["Ca", "2i", 0.2358, 0.9543, 0.1063], ["Ca", "2i", 0.2611, 0.7703, 0.5189], ["Ca", "2i", 0.2706, 0.5191, 0.9274], ["Ti", "2i", 0.284, 0.1523, 0.7435], ["N", "2i", 0.0294, 0.2916, 0.8898], ["N", "2i", 0.1186, 0.1674, 0.5718], ["N", "2i", 0.482, 0.3649, 0.696], ["N", "2i", 0.487, 0.824, 0.8639]], "relaxed_in": "r²SCAN", "starting_structure": "a measured one from the Crystallography Open Database"}, "ground_state": {"method": "r²SCAN", "program": "our DFT code", "energy_above_hull_meV_per_atom": 0, "magnetic_order": "none"}, "notes_on_the_results": {"notes": ["Aligned by the mean electrostatic potential, HSE06's valence-band top lies 0.46 eV below r²SCAN's, and its conduction-band bottom 0.10 eV above r²SCAN's, whose gap is 1.93 eV with the supercell's settings. Unless it is said below, a deep level stays put while those edges move, so its depth changes by that edge's shift.", "The formation energies and levels are from single points in our DFT code with r²SCAN, at the same k-point, on the structures that VASP relaxed: the perfect cell's and the defect's at charges of +4, +3, +2, +1, 0, −1 and −2, and also as the trapped hole distorts it. The elements' energies are our DFT code's too, as the chemical potentials are. The structures, the spins, the orbitals that decide which states count and the relaxation that follows a capture are VASP's. So are r²SCAN's own gap and band edges above.", "At the level (−1/−2) the hole is localised on a single N (one with 6 Ca neighbours). Its energy is taken from the orbital that it empties, in the distorted cell with that orbital filled, since r²SCAN would spread it out, and moves with the valence-band top from r²SCAN to HSE06.", "At a charge of −2, it has 4 N at 2.24 to 2.30 Å, where Ti had 4 N at 1.93 to 1.97 Å. At a charge of +2, with two unpaired electrons and 81% of the atoms' spin on two N, it has 5 N at 2.23 to 2.52 Å, where Ti had 4 N at 1.93 to 1.97 Å, and lies 0.7 Å off the site, and 2 N atoms have moved 1.4 to 1.5 Å off their sites, and two N have formed a bond of 1.31 Å. At a charge of +3, with one unpaired electron and 74% of the atoms' spin on two N, it has 5 N at 2.22 to 2.58 Å, where Ti had 4 N at 1.93 to 1.97 Å, and lies 0.7 Å off the site, and 2 N atoms have moved 1.4 to 1.6 Å off their sites, and two N have formed a bond of 1.25 Å. At a charge of −1 the defect has the localised hole. 57% of its orbital is on one N, with 16% in all on two Ca and 7% on another N nearby. The first N's 6 bonds to Ca, of 2.27 to 2.46 Å, change by between −0.02 and +0.11 Å.", "At a charge of 0 it or the atoms near it can rearrange, but the best such structure that was found didn't come out stable: it has 4 N at 2.26 to 2.45 Å, where Ti had 4 N at 1.93 to 1.97 Å, and lies 0.7 Å off the site, and one N atom has moved 1.4 Å off its site, and two N have formed a bond of 1.51 Å.", "At a charge of −1 the defect can capture an electron from the conduction-band bottom, which frees 1.47 eV. The atoms then move, by 1.3 amu^½ Å in mass-weighted distance, and give 0.41 eV to phonons, so the emission peaks at 1.06 eV. Of that relaxation, 0.20 eV is the correction for the cell's size, mostly for the ions' polarisation beyond it. The motion and its forces are only those within the cell. By the forces that set off that motion, the phonons' mean energy is 49 meV, and so the Huang–Rhys factor is 8.3. That makes the band 0.33 eV wide at half its height in the cold, and 0.39 eV at 300 K. The two states' parabolas cross 0.69 eV up, which is the classical barrier to capture without light. Any error in HSE06's gap passes into these energies. Stiff modes rule the phonons' mean energy, so the Huang–Rhys factor is a lower bound. In our tests in GaN, this method's emission peaks were 0.15 to 0.9 eV too low.", "Where this defect's charge is +4, +3, +2 or +1, an atom has left its site, or a carrier lies some way off, so the defect has no clear centre. The size correction's point charge is then put at whichever of several places, among the defect's parts, makes the correction largest. One point charge describes so extended a defect only roughly, so those energies and their levels are less sure.", "N₂ is taken as no richer than at 1000 K and 1 bar, and all else is at 0 K. With the Fermi level near enough to the conduction-band bottom its energy is below zero, so it would form until it had pushed the Fermi level back. The supercell's shape and volume were held, and the strain around this Ca reaches its images, so the formation energies may be too high or too low.", "At a charge of +4, where it isn't stable, the last carriers may be the band's own, which only so small a cell holds near the defect. The size correction reaches 2.5 eV, so the energy at a charge of +4 and +3 is less sure. Each charge's spin was chosen at a k-point that splits degenerate levels, and in PBEsol unless another came close there, so a higher one may be the true one. Only the nearest neighbours are listed, so longer bonds may be left out. HSE06 often makes so wide a gap too narrow, by a few tenths of an eV or, in the widest, by over 2 eV, so levels may lie further from one edge or both than is given, and one just inside the true gap may be missed. The edges' error also passes into the formation energies of charged states, and of those with a shallow or localised carrier.", "With two or more holes, this defect may have a lower structure than the search found, since the atoms around it can then bond or move in more ways than were tried. So the values that this is likeliest to change aren't given, and the others are for the structures that were found."]}, "run_times": {"this_property": ["Our DFT code, r²SCAN single point, 10 runs: from 10 s (18 atoms, 32 k-points) to 46 s (54 atoms, 1 k-point, spin-polarised, charged cell) on 4 vCPUs, summing to 4.2 min.", "Our DFT code, HSE06 single point (18 atoms, 32 k-points): 2.0 min on 16 vCPUs (AMD EPYC).", "Our DFT code, r²SCAN single point with band energies (18 atoms, 75 k-points, bands at 4 k-points): 7 s on 16 vCPUs (AMD EPYC).", "Our DFT code, r²SCAN single point with band energies (18 atoms, 75 k-points, bands at 13 k-points): 69 s on 4 vCPUs (Intel Xeon).", "Our DFT code, r²SCAN DFPT Γ-point phonons, permittivity and Born charges with their ground state (18 atoms, 60 k-points, further k-points of its own for the field's response): 84 s on 16 vCPUs (AMD EPYC).", "pydefect, finite-size charge corrections, 33 runs: 1 to 6 s each on 4 vCPUs, summing to 80 s.", "Its runs, timed or not, include those on the perfect crystal, and any on an element, but not those behind its hull of competing phases."]}}